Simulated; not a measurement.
{"formula": "MoO3", "space_group": "Pnma", "property": "a dopant's or impurity's charge states, levels and formation energy", "of": {"defect": "interstitial K"}, "series": ["Guests between the atoms in MoO3 (Pnma)", "K between the atoms in different crystals"], "results": {"r²SCAN+rVV10": {"method": {"name": "r²SCAN+rVV10 supercell at one k-point, searched from several starting structures in PBEsol, corrected for its size, and set against HSE06's band edges, with the energies of the states that are stable or nearly so from a larger supercell of 256 atoms", "program": "VASP 6.6.1 for the supercells and the alignment of the band edges, and our DFT code for the host's permittivities, gap in HSE06 and competing phases, with our own scripts for the search, the relaxations and the size correction", "known_error": "As it's run here, against 10 measured levels of interstitials (all in Si or Ge), this method was 0.08 eV off on average, or 7% of the gap (18% at worst), where guessing mid-gap is 27% off. Any that it didn't find in the gap (2) count as at its edge. That passed our mark. The tests of the method as it's run here weren't blind: the calculation, and our rules for which values count, were refined after results on those cases had been seen, though nothing was fitted to them. Formation energies were checked only for 8 interstitial 3d metals in Si, and were 0.43 eV (16%) from measured ones on average, and mostly too low.", "formation_energies": "They are VASP's, all lowered by 0.08 eV, which is our DFT code's difference from it on single points at a charge of +1, each with its own elements. That is because VASP's PAW files here are lighter."}, "values": {"host_band_gap_in_HSE06_eV": 3.25, "stable_charges": [1, 0], "further_charges_may_be_stable": true, "transition_levels": [{"charges": "+1/0", "above_valence_band_eV": null, "below_conduction_band_eV": null}], "formation_energy_with_fermi_level_at_valence_band_top_eV": {"+1": 0.5, "0": null}, "formation_energy_with_fermi_level_in_mid_gap_eV": 2.12, "growth_for_these_energies": {"favours_the_defect": "most", "chemical_potentials_from_elements_at_0_K_eV": {"K": -3.43}, "in_equilibrium_with": ["solid K₂Mo₇O₂₀ from the Materials Project", "solid K₂Mo₂O₇ from the Materials Project"]}, "unpaired_electrons": {"+1": 0, "0": 1}}, "bader_charges": {"method": "Bader's partition of r²SCAN+rVV10's density in our DFT code, on VASP's structures and spins, in units of e. They are usually much smaller than formal charges.", "by_the_cell's_charge": {"+1": {"guest": 0.83, "nearest_neighbours": [{"element": "O", "count": 7, "mean_charge": -0.92, "in_the_perfect_crystal": -0.88}]}}}, "second_code": {"method": "Our DFT code repeated the stable states in r²SCAN+rVV10 as single points on VASP's structures and spins, with its own PAW files and its own energies of the elements. It then searched each for a lower electronic state, with the spin free and the atoms held. The structures, the band edges, any change in a larger supercell and any hydrogen-like estimate are taken from the first calculation, so those aren't checked. For a localised carrier only the closed shell at its structure was repeated, since its energy is taken from that.", "formation_energy_from_the_elements_in_mid_gap": {"VASP_eV": -1.23, "dft_eV": -1.31, "difference_as_percent": -6.8}, "search_by_charge": {"+1": "It found no state more than 0.05 eV lower."}}}, "HSE06": {"method": {"name": "HSE06 supercell at one k-point, with the atoms relaxed from where r²SCAN+rVV10 left them after a search in PBEsol, and also from where the other hybrid did, and corrected for its size, with r²SCAN+rVV10's changes of energy in a larger supercell of 256 atoms", "program": "Our DFT code, after the semilocal runs in VASP 6.6.1, with our own scripts for the search, the relaxations and the size correction", "known_error": "As it's run here, against 9 measured levels of interstitials (all in Si or Ge), this method was 0.13 eV off on average, or 12% of the gap (28% at worst), where guessing mid-gap is 26% off. Any that it didn't find in the gap (2) count as at its edge. That missed our pass mark, since it lacked over a fifth of the levels. It gave no value for 1 more. The tests of the method as it's run here weren't blind: the calculation, and our rules for which values count, were refined after results on those cases had been seen, though nothing was fitted to them."}, "values": {"host_band_gap_eV": 3.52, "stable_charges": [1, 0], "further_charges_may_be_stable": true, "transition_levels": [{"charges": "+1/0", "above_valence_band_eV": 3.22, "below_conduction_band_eV": 0.3}], "capture_of_a_carrier": {"charge_before": 0, "captures": "hole", "zero_phonon_line_eV": 3.22, "relaxation_energy_eV": 0.84, "mean_phonon_energy_meV": 76, "huang_rhys_factor": null, "classical_barrier_to_nonradiative_capture_eV": 1.67, "emission_peak_if_radiative_eV": 2.37, "emission_width_at_300_K_eV": 0.63}}}, "DD-RSH-CAM": {"method": {"name": "DD-RSH-CAM supercell at one k-point, with the atoms relaxed from where r²SCAN+rVV10 left them after a search in PBEsol, and corrected for its size, with r²SCAN+rVV10's changes of energy in a larger supercell of 256 atoms", "program": "Our DFT code, after the semilocal runs in VASP 6.6.1, with our own scripts for the search, the relaxations and the size correction", "known_error": "As it's run here, against 9 measured levels of interstitials (all in Si or Ge), this method was 0.23 eV off on average, or 20% of the gap (54% at worst), and mostly too high, where guessing mid-gap is 26% off. Any that it didn't find in the gap (2) count as at its edge. That missed our pass mark, since it lacked over a fifth of the levels. It gave no value for 1 more. The tests of the method as it's run here weren't blind: the calculation, and our rules for which values count, were refined after results on those cases had been seen, though nothing was fitted to them."}, "values": {"host_band_gap_eV": 4.65, "stable_charges": [1, 0], "further_charges_may_be_stable": true, "transition_levels": [{"charges": "+1/0", "above_valence_band_eV": 3.82, "below_conduction_band_eV": 0.83}], "capture_of_a_carrier": {"charge_before": 0, "captures": "hole", "zero_phonon_line_eV": 3.82, "relaxation_energy_eV": 1.08, "mean_phonon_energy_meV": 84, "huang_rhys_factor": null, "classical_barrier_to_nonradiative_capture_eV": 1.74, "emission_peak_if_radiative_eV": 2.74, "emission_width_at_300_K_eV": 0.74}}}}, "agreement": "The functionals r²SCAN+rVV10, HSE06 and DD-RSH-CAM agree that this defect can turn positive (a donor level), and that it is stable at a charge of +1 and 0. A level counts here however deep it is, and needn't dope the crystal. Further charges may be stable in each. The one level that can be compared is (+1/0): HSE06 and DD-RSH-CAM put it 91% and 82% of the way up their gaps, and differ by 9% of the gap. Levels that aren't settled in r²SCAN+rVV10 are left out of this comparison, and may differ more. These results aren't independent: the hybrids start from r²SCAN+rVV10's structures and spins, or from each other's, and try no other charge, and r²SCAN+rVV10 takes HSE06's band edges.", "formation_energy_from_the_elements_in_mid_gap": {"about": "The guest comes from its element at 0 K, and any atom that it replaces returns to its own, so no compound limits their chemical potentials. The Fermi level is in the middle of HSE06's gap, and each method has its own lowest charge there. The elements have r²SCAN's structures and magnetic orders in each method, but for weak moments and moves worth under 0.05 eV, and any change that r²SCAN found in a larger supercell is added in each. Unless it's noted otherwise, the r²SCAN and rev-vdW-DF2 values are VASP's, shifted by our DFT code's difference from it on single points in r²SCAN. The HSE06 value comes from the same code and supercells as its levels, with no dispersion forces. The rev-vdW-DF2 value comes from single points in VASP on r²SCAN's structures and spins, at each charge within 0.5 eV of the lowest in r²SCAN. HSE06's and rev-vdW-DF2's formation energies haven't been checked against measurements.", "r²SCAN+rVV10": {"program": "VASP, shifted towards our DFT code", "charge": 1, "energy_eV": -1.31}, "HSE06": {"program": "our DFT code", "charge": 1, "energy_eV": -0.86, "by_charge_with_fermi_level_at_valence_band_top_eV": {"+1": -2.62, "0": 0.6}}, "rev-vdW-DF2": {"program": "VASP, shifted towards our DFT code", "charge": 1, "energy_eV": -1.06}, "agreement": {"on_the_sign": "they agree", "spread_eV": 0.45, "spread_as_percent_of_the_mean_size": 42}}, "explaining_quantities": {"about": "These are for the first supercell, and the charges that came out stable, except those whose energy is only an estimate. Each functional relaxes from the last one's structure, and stops once it's predicted to gain under 8 meV more (16 in r²SCAN, after its first step), so distances may be a few hundredths of an Å off its own minimum, or still the last one's. One k-point can split bonds that should be equal, by as much as 6% for a soft centre in a narrow gap, and so a splitting of that size doesn't show a real distortion. A guest's move off its site may be false too. Orbitals are Kohn–Sham ones at the supercell's one k-point, which misses the band edges, and count from that functional's own valence-band top with no correction for the cell's charge, so they aren't transition levels. The nearest atoms needn't all be bonded.", "host_band_edges_on_r²SCAN+rVV10's_structure_with_the_mean_potentials_aligned": {"r²SCAN+rVV10": {"valence_band_top_eV": 0.0, "conduction_band_bottom_eV": 2.3}, "HSE06": {"valence_band_top_eV": -0.65, "conduction_band_bottom_eV": 2.59}}, "host_static_permittivity_in_r²SCAN_principal_values": [6.6, 11.2, 29.5], "r²SCAN+rVV10": {"moments_and_shares": "within VASP's atomic spheres", "by_charge": {"+1": {"nearest_atoms_Å": {"O": [2.24, 2.43, 2.43, 2.49, 2.64, 2.71, 2.73]}, "largest_move_of_a_host_atom_Å": 1.09, "the_cell's_moment_μB": 0, "highest_filled_orbital": {"eV": -0.07, "percent_on_the_guest": 0}, "lowest_empty_orbital": {"eV": 2.41, "percent_on_the_guest": 0}}, "0": {"is_settled": false, "nearest_atoms_Å": {"O": [2.27, 2.39, 2.39, 2.47, 2.53, 2.57]}, "largest_move_of_a_host_atom_Å": 0.89, "percent_of_the_trapped_carrier_on_the_guest": 0}}}, "HSE06": {"moments_and_shares": "Hirshfeld's and Voronoi's, in our DFT code", "by_charge": {"+1": {"nearest_atoms_Å": {"O": [2.24, 2.42, 2.42, 2.5, 2.64, 2.72, 2.73]}, "largest_move_of_a_host_atom_Å": 1.06, "the_cell's_moment_μB": 0, "highest_filled_orbital": {"eV": -0.08, "percent_on_the_guest": 0}, "lowest_empty_orbital": {"eV": 3.6, "percent_on_the_guest": 0}}, "0": {"nearest_atoms_Å": {"O": [2.28, 2.38, 2.38, 2.44, 2.55, 2.56]}, "largest_move_of_a_host_atom_Å": 0.88, "the_cell's_moment_μB": 1, "moment_on_the_guest_μB": 0.0, "highest_filled_orbital": {"eV": 2.45, "percent_on_the_guest": 0}, "lowest_empty_orbital": {"eV": 3.46, "percent_on_the_guest": 0}}}}, "DD-RSH-CAM": {"moments_and_shares": "Hirshfeld's and Voronoi's, in our DFT code", "by_charge": {"+1": {"nearest_atoms_Å": {"O": [2.24, 2.41, 2.41, 2.51, 2.66, 2.72, 2.73]}, "largest_move_of_a_host_atom_Å": 1.03, "the_cell's_moment_μB": 0, "highest_filled_orbital": {"eV": -0.08, "percent_on_the_guest": 0}, "lowest_empty_orbital": {"eV": 4.72, "percent_on_the_guest": 0}}, "0": {"nearest_atoms_Å": {"O": [2.29, 2.37, 2.37, 2.45, 2.56, 2.58]}, "largest_move_of_a_host_atom_Å": 0.87, "the_cell's_moment_μB": 1, "moment_on_the_guest_μB": 0.0, "highest_filled_orbital": {"eV": 2.36, "percent_on_the_guest": 0}, "lowest_empty_orbital": {"eV": 4.57, "percent_on_the_guest": 0}}, "-1": {"is_settled": false, "nearest_atoms_Å": {"O": [2.2, 2.48, 2.49, 2.5, 2.52, 2.53]}, "largest_move_of_a_host_atom_Å": 0.92, "the_cell's_moment_μB": 0, "highest_filled_orbital": {"eV": 2.82, "percent_on_the_guest": 0}, "lowest_empty_orbital": {"eV": 4.55, "percent_on_the_guest": 0}}}}}, "structure": {"host": {"relaxed_in": "r²SCAN+rVV10", "relaxed_by": "our DFT code", "cell": {"a": 13.764, "b": 3.678, "c": 3.904}, "sites": [["Mo", "4c", 0.1049, 0.25, 0.0773], ["O", "4c", 0.0888, 0.25, 0.5205], ["O", "4c", 0.2256, 0.25, 0.034], ["O", "4c", 0.4338, 0.25, 0.4997]], "starting_structure": "a measured one from the Crystallography Open Database"}, "defect_in_r²SCAN+rVV10": {"supercell_vectors_Å": [[0.0, 7.357, -7.807], [0.0, -7.357, -7.807], [-13.764, 0.0, 0.0]], "the_16_nearest_atoms_from_the_guest_by_charge_Å": {"+1": [["O", 1.39, -0.02, 1.76], ["O", -0.19, 2.05, -1.29], ["O", -0.18, -2.06, -1.28], ["O", -2.21, -0.01, -1.15], ["O", 2.55, -0.02, -0.71], ["O", -1.88, 1.77, 0.84], ["O", -1.87, -1.8, 0.84], ["O", 0.84, -0.01, -2.86], ["Mo", -1.85, 1.91, -1.42], ["Mo", -1.85, -1.94, -1.42], ["Mo", 2.89, -0.02, 1.01], ["O", -0.05, 1.87, 2.78], ["O", -0.05, -1.91, 2.79], ["Mo", -1.71, 1.84, 2.58], ["Mo", -1.7, -1.87, 2.58], ["O", -2.19, -0.01, 2.91]], "0, not settled": [["O", 0.98, -0.01, 2.05], ["O", -0.47, 2.16, -0.9], ["O", -0.47, -2.17, -0.89], ["O", 2.45, 0.0, -0.25], ["O", -2.42, 0.0, -0.73], ["O", 0.67, 0.0, -2.48], ["Mo", 2.58, 0.0, 1.53], ["O", -2.08, 1.77, 1.25], ["O", -2.08, -1.77, 1.25], ["Mo", -2.12, -1.94, -1.0], ["Mo", -2.12, 1.94, -1.0], ["Mo", 2.33, 0.0, -2.72], ["O", -0.29, 1.93, 3.22], ["O", -0.29, -1.93, 3.22], ["O", 2.98, 1.9, 1.56], ["O", 2.98, -1.91, 1.56]]}}}, "notes": {"on all the methods": ["Charges from +1 to −1 were calculated, in a supercell of 128 atoms whose images lie 10.7 Å apart. There, at one mean-value k-point, away from Γ, VASP relaxed 33 defect structures with PBEsol, and then, with r²SCAN+rVV10, the best at each charge that the defect held. A relaxation stops, often at its first step in the second functional, once it is predicted to gain under 4 meV more in the first or 8 meV in the second (16 after its first step), and that gain is counted. One that runs out of steps may have up to 50 meV left. The size correction (after Kumagai and Oba) uses a static permittivity of 7 to 29 by axis. Of the structures in PBEsol, 12 began from random places, at a charge of +1. Where PBEsol left other forms near the best there, the lowest few were relaxed in r²SCAN+rVV10 too. Last, four in PBEsol began from the best structure of a nearby charge. That stage found no clearly lower state that is counted. Since the first supercell's size can decide between close structures, two more of them, at a charge of +1, were relaxed in r²SCAN+rVV10 in a larger one too. No clearly lower state came of that.", "Only its likeliest places and some random ones were calculated, so a lower one may have been missed.", "A guest that takes a host atom's site, and leaves that atom between the others, can count as this defect too, but the search often misses such forms. The values aren't compared with those of the two as separate defects, which may cost less.", "Only the nearest neighbours are listed, so longer bonds may be left out.", "Every value leaves out spin–orbit coupling, which in r²SCAN+rVV10 hardly changes the host's gap.", "The host was relaxed with its symmetry kept. On a coarser k-mesh that both codes took, VASP's gap with the supercell's PAW files differs from our DFT code's in HSE06 by −0.014 eV (−0.4%), and in DD-RSH-CAM by −0.025 eV (−0.6%).", "DD-RSH-CAM's share of exact exchange comes from the electronic permittivity in r²SCAN, and wasn't made self-consistent. Fitted to the screening in the random-phase approximation on r²SCAN's bands, its inverse range is 1.38 Å⁻¹.", "The search can still miss a lower structure. In 91 settled defects of a random sample, twelve further random starting structures at each charge that they held lowered the least energy at some Fermi level by over 0.1 eV in 11, in r²SCAN's first supercell. The median of those falls was 0.4 eV (17% of the gap), and the largest 1.9 eV. Counting unstable charges too, 27 of 424 states fell by over 0.1 eV. This record's values include no such further random structures.", "To scale any error here, 0.1 eV is 3.1% of this crystal's gap in HSE06. The tests and other runs of ours that the methods' notes cite mostly used earlier builds of the programs."], "on r²SCAN+rVV10": ["Aligned by the mean electrostatic potential, HSE06's valence-band top lies 0.66 eV below r²SCAN+rVV10's, and its conduction-band bottom 0.29 eV above r²SCAN+rVV10's, whose gap is 2.30 eV with the supercell's settings. Unless it is said below, a deep level stays put while those edges move, so its depth changes by that edge's shift.", "With r²SCAN+rVV10, VASP also relaxed the states that are stable or nearly so in a larger supercell, of 256 atoms whose images lie 15.6 Å apart, and corrected them likewise. That changed their energies by +0.03 eV at +1 and +0.06 eV at 0 with the electron trapped. The results include those changes, while the structures and the relaxation that follows a capture are the first cell's. Any other charge takes the change of the nearest one that was repeated without a trapped carrier. Counting from the valence-band top, the first cell alone gave (+1/0) at 2.76 eV. Not all of that is settled.", "It isn't known whether the defect can turn negative.", "At a charge of +1, it has 7 O at 2.24 to 2.73 Å, and one O atom has moved 1.1 Å away from it. At a charge of 0 the defect has the localised electron. 26% of its orbital is on one Mo, with 25% on another Mo nearby. The first Mo's 6 bonds to O, of 1.67 to 2.39 Å, change by between −0.13 and +0.08 Å. Farther out, one K at 5.44 Å moves most, by 0.48 Å.", "From its element at 0 K, whatever else that would form, it costs 3.43 eV less.", "The following capture's numbers are only for information, and aren't settled, since the energy of one of its two charges isn't. At a charge of 0 the defect can capture a hole from the valence-band top, which frees 2.80 eV. The atoms then move, by 4.2 amu^½ Å in mass-weighted distance, and give 0.58 eV to phonons, so the emission peaks at 2.22 eV. Of that relaxation, 0.20 eV is the correction for the cell's size, mostly for the ions' polarisation beyond it. The motion and its forces are only those within the cell. By the forces that set off that motion, the phonons' mean energy is 64 meV, and so the Huang–Rhys factor is 9.1. That makes the band 0.45 eV wide at half its height in the cold, and 0.49 eV at 300 K. The two states' parabolas cross 2.1 eV up, which is the classical barrier to capture without light. Any error in HSE06's gap passes into these energies.", "At a charge of 0 the electron is loosely trapped. In our tests such ones came out up to 1.1 eV deeper than in HSE06, so that charge's energy and levels aren't settled.", "These numbers aren't settled, and are only for information. With the Fermi level at the valence-band top, the formation energy came out at 3.30 eV at a charge of 0. A localised carrier's energy is from an orbital of the distorted cell without it, and moves with its band edge from r²SCAN to HSE06. Counted from the valence-band top, the runs put the level (+1/0) at 2.80 eV.", "O₂ is taken as no richer than at 1000 K and 1 bar, and all else is at 0 K.", "The supercell's shape and volume were held, and the strain around this K reaches its images, so the formation energies may be too high or too low.", "In such a compound of Mo, HSE06's gap may be too wide as well as too narrow, and the levels' depths err with it. The edges' error also passes into the formation energies of charged states, and of those with a shallow or localised carrier.", "The chemical potentials rest on energies at 0 K in r²SCAN+rVV10, by our DFT code, of the elements, the host and any competing phases, each relaxed within its symmetry and searched for lower magnetic states in small cells. Those phases were picked from lists of known and predicted crystals by earlier calculations and learned potentials' estimates, so one may have been missed. Unmeasured cells that seem to be only the host with a little of the guest weren't counted.", "The potentials depend on a compound of which our lists have no measured structure. If it isn't really so stable, the defect would usually cost less.", "By these energies, which may misrank them, this crystal lies at least 24 meV per atom above another form of its formula. Competing phases that are at least four fifths that formula were raised by as much for that part of their atoms, or that difference would count many times over."], "on HSE06": ["Our DFT code then relaxed the perfect cell and five of the defect's structures in HSE06, on the same lattice but without dispersion forces. The perfect cell's atoms moved by up to 0.05 Å, which gained 0.63 eV, and the defect's structures were given the same moves beforehand. The valence-band top and the gap of 3.52 eV are HSE06's by our DFT code for the crystal's own cell, whose atoms were relaxed likewise, but on a k-mesh and with its symmetry kept. That widened the gap by 0.27 eV.", "At each structure's end our DFT code searched for a lower electronic state, with the net spin free. The atoms were held in that search, so it can miss a state that is lower only once they have moved. For the states that count it found none more than 0.03 eV lower.", "At a charge of −1 the defect was also relaxed from the structure and spin that it has in DD-RSH-CAM, which gave no clearly lower state that it holds tightly.", "With r²SCAN+rVV10, VASP also relaxed the states that are stable or nearly so in a larger supercell, of 256 atoms whose images lie 15.6 Å apart, and corrected them likewise. That changed their energies by +0.03 eV at +1 and +0.06 eV at 0. HSE06 wasn't run in that cell, and its energies at those charges are given the same changes. Any other charge takes the change of the nearest one that was repeated without a trapped carrier. Where its own electron is spread and not trapped, that state takes the change of the one without it.", "As the Fermi level rises through the gap, the defect's charge goes from +1 to 0. (+1/0) lies 3.22 eV above the valence-band top and 0.30 eV below the conduction-band bottom. No negative state was found to be stable in the gap (but no starting structure put a second electron into the first one's distortion).", "Counting from the valence-band top, the study from r²SCAN+rVV10's energies, in HSE06's gap of 3.25 eV on r²SCAN's structure, has (+1/0) at 2.80 eV. That study's energy at a charge of 0 isn't plain r²SCAN's, whose self-interaction tends to spread a carrier. The trapped electron's energy is taken from its orbital, as calculated in the same structure without that carrier. Not all of that study's levels are settled.", "At a charge of +1, it has 6 O at 2.24 to 2.72 Å, and one O atom has moved 1.1 Å away from it. At a charge of 0, with one unpaired electron and 51% of the atoms' spin on one Mo, it has 6 O at 2.28 to 2.56 Å, and one O atom has moved 0.9 Å away from it.", "The defect's own relaxation in HSE06 gained 0.04 eV at +1 and 0.10 eV at 0. With self-interaction taken out, the study in r²SCAN traps an electron 0.45 eV from the conduction-band bottom, at a charge of 0. Methods can differ by half an eV or more on such a carrier, even on one structure.", "At a charge of 0 the defect can capture a hole from the valence-band top, which frees 3.22 eV. The atoms then move, by 5.0 amu^½ Å in mass-weighted distance, and give 0.84 eV to phonons, so the emission peaks at 2.37 eV. Of that relaxation, 0.15 eV is the correction for the cell's size, mostly for the ions' polarisation beyond it. The motion and its forces are only those within the cell. By the forces that set off that motion, the phonons' mean energy is 76 meV. That makes the band 0.59 eV wide at half its height in the cold, and 0.63 eV at 300 K. The two states' parabolas cross 1.7 eV up, which is the classical barrier to capture without light. Any error in HSE06's gap passes into these energies. Stiff modes rule the phonons' mean energy, and far softer ones the atoms' motion, so that Huang–Rhys factor can't be trusted. This hybrid's light, as it's calculated here, wasn't checked against measurement.", "These further numbers aren't settled. A state at a charge of −1 isn't counted, since a carrier is held only weakly or loosely, and a distortion that wasn't calculated might trap it. If it is counted, then by HSE06's own states, at +1, 0 and −1, (0/−1) lies 0.03 eV below the conduction-band bottom. The energy of so spread an electron depends on the cell. At its one k-point, the perfect crystal's lowest empty level lies 0.15 eV above the conduction-band bottom, and the electron gains up to 0.08 eV by exchange with itself.", "In such a compound of Mo, HSE06's gap may be too wide as well as too narrow, and the levels' depths err with it."], "on DD-RSH-CAM": ["Our DFT code then relaxed the perfect cell and four of the defect's structures in DD-RSH-CAM, on the same lattice but without dispersion forces. The perfect cell's atoms moved by up to 0.10 Å, which gained 2.70 eV, and the defect's structures were given the same moves beforehand. The valence-band top and the gap of 4.65 eV are DD-RSH-CAM's by our DFT code for the crystal's own cell, whose atoms were relaxed likewise, but on a k-mesh and with its symmetry kept. That widened the gap by 0.53 eV. DD-RSH-CAM's share of exact exchange falls from 100% at short range to 20% at long range, which is the inverse of the crystal's electronic permittivity, and is half way between at 0.3 Å. Where a band edge is made of d levels whose shell isn't full, DD-RSH-CAM's gap can be far too wide: by 1 to 3 eV in the monoxides from MnO to NiO (Liu et al., 2020, J. Phys.: Condens. Matter 32, 015502). In our tests it is 0.7 eV too wide in TiO₂, whose shell is empty, and in LiCoO₂, whose cobalt has no moment, it is 6.5 eV where HSE06 gives 4.2.", "A charge more negative than 0 would be unusual for this defect, and isn't counted.", "At each structure's end our DFT code searched for a lower electronic state, with the net spin free. The atoms were held in that search, so it can miss a state that is lower only once they have moved. At a charge of −1 the state that counts is that search's, with opposed moments and no net spin, and lies 0.33 eV below the state with no net spin from which the search began, which is part of its gain on relaxing.", "With r²SCAN+rVV10, VASP also relaxed the states that are stable or nearly so in a larger supercell, of 256 atoms whose images lie 15.6 Å apart, and corrected them likewise. That changed their energies by +0.03 eV at +1 and +0.06 eV at 0. DD-RSH-CAM wasn't run in that cell, and its energies at those charges are given the same changes. Any other charge takes the change of the nearest one that was repeated without a trapped carrier. Where its own electron is spread and not trapped, that state takes the change of the one without it.", "As the Fermi level rises through the gap, the defect's charge seems to go from +1 to 0, then −1. (+1/0) lies 3.82 eV above the valence-band top and 0.83 eV below the conduction-band bottom. (0/−1) isn't settled, and came out 4.24 eV above the valence-band top and 0.41 eV below the conduction-band bottom.", "Counting from the valence-band top, the study from r²SCAN+rVV10's energies, in HSE06's gap of 3.2 eV, has (+1/0) at 2.80 eV. That puts (+1/0) 0.45 eV below HSE06's conduction-band bottom. That study's energy at a charge of 0 isn't plain r²SCAN's, whose self-interaction tends to spread a carrier. The trapped electron's energy is taken from its orbital, as calculated in the same structure without that carrier. Not all of that study's levels are settled.", "At a charge of +1, it has 6 O at 2.24 to 2.72 Å, and one O atom has moved 1.0 Å away from it. At a charge of 0, with one unpaired electron and 63% of the atoms' spin on one Mo, it has 6 O at 2.29 to 2.58 Å, and one O atom has moved 0.9 Å away from it. At a charge of −1, it has 6 O at 2.20 to 2.53 Å, and one O atom has moved 0.9 Å away from it.", "The defect's own relaxation in DD-RSH-CAM gained 0.12 eV at +1, 0.33 eV at 0 and 0.52 eV at −1. With self-interaction taken out, the study in r²SCAN traps an electron 0.45 eV from the conduction-band bottom, at a charge of 0. Methods can differ by half an eV or more on such a carrier, even on one structure.", "At a charge of 0 the defect can capture a hole from the valence-band top, which frees 3.82 eV. The atoms then move, by 5.2 amu^½ Å in mass-weighted distance, and give 1.08 eV to phonons, so the emission peaks at 2.74 eV. Of that relaxation, 0.15 eV is the correction for the cell's size, mostly for the ions' polarisation beyond it. The motion and its forces are only those within the cell. By the forces that set off that motion, the phonons' mean energy is 84 meV. That makes the band 0.71 eV wide at half its height in the cold, and 0.74 eV at 300 K. The two states' parabolas cross 1.7 eV up, which is the classical barrier to capture without light. Any error in DD-RSH-CAM's gap passes into these energies. Stiff modes rule the phonons' mean energy, and far softer ones the atoms' motion, so that Huang–Rhys factor can't be trusted. This hybrid's light, as it's calculated here, wasn't checked against measurement.", "At a charge of −1 the defect has more electrons than its kind usually holds. The extra electrons may be trapped on the host's atoms beside it, and no run shows whether they would be lower if trapped far away.", "No starting structure put a second electron into the first one's distortion, so a state with two may lie lower than any here, which would deepen its level or add one."]}, "run_times": ["HSE06 single point, with a search for lower states, in our DFT code (128 atoms): 554 s on 16 vCPUs (AMD EPYC).", "HSE06 relaxation, with a search for lower states, in our DFT code, 4 runs (128 to 129 atoms): 529 to 2,083 s each on 16 vCPUs (AMD EPYC).", "HSE06 band edges of the host in our DFT code (16 atoms): 18 s on 16 vCPUs (AMD EPYC).", "HSE06 relaxation of the host's own cell in our DFT code (16 atoms): 95 s on 8 vCPUs (AMD EPYC).", "HSE06 band edges of the host in our DFT code (16 atoms): 56 s on 8 vCPUs (AMD EPYC).", "HSE06 relaxation, with a search for lower states, in our DFT code, 2 runs (129 atoms): 43 to 60 s each on one H100.", "DD-RSH-CAM single point, with a search for lower states, in our DFT code (128 atoms): 939 s on 16 vCPUs (AMD EPYC).", "DD-RSH-CAM relaxation, with a search for lower states, in our DFT code, 2 runs (128 to 129 atoms): 941 to 4,509 s each on 16 vCPUs (AMD EPYC).", "DD-RSH-CAM band edges of the host in our DFT code (16 atoms): 22 s on 16 vCPUs (AMD EPYC).", "DD-RSH-CAM relaxation of the host's own cell in our DFT code (16 atoms): 188 s on 8 vCPUs (Intel Xeon).", "DD-RSH-CAM band edges of the host in our DFT code (16 atoms): 86 s on 8 vCPUs (AMD EPYC).", "DD-RSH-CAM relaxation, with a search for lower states, in our DFT code, 3 runs (129 atoms): 51 to 139 s each on one H200.", "HSE06 single point, with a search for lower states, in our DFT code (129 atoms): 13 s on one H200.", "DD-RSH-CAM single point, with a search for lower states, in our DFT code (129 atoms): 22 s on one H200.", "HSE06 single point of a reference in our DFT code (1 atoms): 16 s on 8 vCPUs (AMD EPYC).", "r²SCAN+rVV10 single point, with a search for lower states, in our DFT code, 3 runs (128 to 129 atoms): 67 to 173 s each on 16 vCPUs (AMD EPYC).", "r²SCAN+rVV10 single point of a reference in our DFT code (1 atoms): 6 s on 8 vCPUs (AMD EPYC)."]}